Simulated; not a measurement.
{"formula": "LiTiF5", "space_group": "Immm", "property": "refractive index and optical absorption", "method": {"name": "r²SCAN by independent particles, moved to HSE06's gap, without excitons, local fields, phonons or spin–orbit coupling", "program": "dft", "known_error": "In our tests on 54 crystals with direct gaps over 1.2 eV, it missed the refractive index measured below the gap by 3% on average, while Abbe numbers were about a quarter too high, and absorption near the edge was often only half the measured."}, "notes": ["The onsets share the error of HSE06's gap. We have no test on such crystals, and in our tests on other compounds of early transition metals HSE06 was usually wider than the measured gap, mostly an edge of absorption, by 0.4 to 1.0 eV.", "The remaining notes are on the crystal's structure and ground state.", "The gap of a halide in r²SCAN is typically 25 to 35% too narrow, by our tests."], "caution": "The crystal's structure or ground state is in some doubt; see the notes after the results.", "structure": {"cell": {"a": 3.847, "b": 6.366, "c": 7.385}, "sites": [["Li", "2a", 0, 0, 0], ["Ti", "2c", 0.5, 0.5, 0], ["F", "2d", 0.5, 0, 0.5], ["F", "4h", 0, 0.289, 0.5], ["F", "4i", 0, 0, 0.2508]], "relaxed_in": "r²SCAN", "starting_structure": "a calculated one from the Alexandria database"}, "values": {"refractive_index_at_long_wavelengths": 1.53, "electronic_permittivity": 2.34, "refractive_index_at_589_nm": 1.55, "refractive_index_at_589_nm_by_polarisation": {"along a": 1.47, "along b": 1.59, "along c": 1.58}, "birefringence_at_long_wavelengths": 0.113, "birefringence_at_589_nm": 0.122, "abbe_number": 44, "onset_of_direct_absorption_at_1_per_μm_eV": 6.57, "onset_above_band_gap_eV": 0.46, "onset_of_direct_absorption_at_10_per_μm_eV": 6.89, "direct_absorption_at_589_nm_per_μm": 0, "efficiency_of_an_ideal_solar_cell_0.5_μm_thick_by_direct_absorption_percent": 0.0}, "ground_state": {"method": "r²SCAN", "program": "dft", "energy_above_hull_meV_per_atom": 34, "magnetic_order": "none"}, "notes_on_the_results": {"notes": ["Every transition is moved up by 1.63 eV, which makes the least direct gap 6.22 eV, as in HSE06. The band gap in HSE06 is 6.11 eV, and without phonons nothing is absorbed between the two.", "The transition across r²SCAN's least direct gap, at Γ, is forbidden or nearly so: its Kane energy 2|p|²/m is under 0.01 eV. The first transition at that point whose mean Kane energy is 1 eV or more lies 1.32 eV higher.", "Direct absorption that is under 1 per μm, but can still matter in a thick piece, begins at the least direct gap of 6.22 eV.", "Some polarisation reaches 1 per μm at 6.56 eV, and at 6.65 eV all of them do, a spread of 0.09 eV. By axis, it is first reached at 6.65 eV along a, 6.56 eV along b and 6.56 eV along c.", "Up to 13 eV, the mean ε₂, smoothed by 0.1 eV, has peaks of 5.6 at 7.5 eV, 1.3 at 8.9 eV, 2.4 at 10.3 eV and 3.1 at 11.1 eV.", "The remaining notes are on the crystal's structure and ground state.", "Another structure of this formula, one from Alexandria in space group C2/c, lies 22 meV per atom below the crystal."]}, "run_times": {"this_property": ["HSE06 single point with band energies (7 atoms, 75 k-points, bands at 6 k-points): 10 s on 16 vCPUs (Intel Xeon).", "r²SCAN single point with independent-particle optics (7 atoms, 180 k-points, 90-point k-mesh for the optics, 51 bands, k·p interpolation between the k-points): 28 s on 4 vCPUs (Intel Xeon).", "r²SCAN single point with independent-particle optics (7 atoms, 180 k-points, 1 k-point for the optics, 19 empty bands): 9 s on 4 vCPUs (Intel Xeon).", "Together these used 5.1 vCPU-minutes."]}}